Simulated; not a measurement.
{"formula": "SrZnBiH", "space_group": "P3m1", "property": "effective masses", "method": {"name": "r²SCAN without spin–orbit coupling or phonons, as the bare bands' conductivity masses, averaged over each edge's carriers at 300 K", "program": "The DFT code and BoltzTraP2 26.3.1"}, "notes": ["A carrier's mass is the harmonic mean over directions.", "The distance to the next band is the least at one k-point, among the states within 0.1 eV of the edge.", "Spin–orbit coupling on its heavy atoms can change the masses markedly.", "Spin–orbit coupling splits a degenerate valence top, and can make the holes' density-of-states mass lighter.", "The remaining notes are on the crystal's structure and ground state.", "The ground state's two gaps alone don't show whether spin–orbit coupling has inverted the bands.", "Without spin–orbit coupling, the gap in r²SCAN of a compound of Pb, Bi or Po can be far wider than the real one, as it is in PbTe and Bi₂Te₃.", "With spin–orbit coupling a gap in r²SCAN is usually too narrow, unless the bands are inverted, so it needn't be nearer the real one than the gap without."], "caution": "Some of these results are doubtful; see the notes after them.", "values": {"electron_mass_mₑ": 0.075, "electron_masses_by_direction_mₑ": {"in the ab plane": 0.053, "along c": 0.42}, "electron_density_of_states_mass_mₑ": 0.097, "effective_density_of_conduction_states_at_300_K_per_cm3": 7.5e+17, "conduction_bottom_at": "A", "distance_to_the_next_conduction_band_eV": 1.3, "hole_mass_mₑ": 0.23, "hole_masses_by_direction_mₑ": {"in the ab plane": 0.17, "along c": 1.0}, "hole_density_of_states_mass_mₑ": 0.49, "effective_density_of_valence_states_at_300_K_per_cm3": 8.6e+18, "valence_top_at": "A", "distance_to_the_next_valence_band_eV": 0.0}, "structure": {"cell": {"a": 4.524, "c": 5.086}, "sites": [["Sr", "1a", 0, 0, 0], ["Zn", "1b", "1/3", "2/3", 0.3907], ["Bi", "1c", "2/3", "1/3", 0.5455], ["H", "1b", "1/3", "2/3", 0.0593]], "relaxed_in": "r²SCAN", "starting_structure": "a calculated one from the Alexandria database"}, "ground_state": {"method": "r²SCAN", "program": "dft", "energy_above_hull_meV_per_atom": 0, "magnetic_order": "none"}, "notes_on_the_results": {"notes": ["Two bands meet at the valence top, to within 5 meV.", "Spin–orbit coupling may invert these bands, which would make these masses false."], "on_the_method": {"known_error": "Spin–orbit coupling takes much of this crystal's gap, so these masses can be far off, which our tests don't cover."}}, "run_times": {"this_property": ["r²SCAN single point with band energies, 6 runs (4 atoms, 288 k-points): from 8 s (bands at 65 k-points) to 15 s (bands at 320 k-points) on 4 vCPUs (Intel Xeon), summing to 75 s.", "BoltzTraP2, band interpolation and Boltzmann transport (4 atoms, 4 bands, 446 irreducible k-points): 37 s on 4 vCPUs (Intel Xeon).", "Together these used 7.5 vCPU-minutes."]}}